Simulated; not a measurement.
{"formula": "CsGdCdSe3", "space_group": "Cmcm", "property": "relaxed structure and ground state", "method": {"name": "r²SCAN+rVV10", "program": "dft", "in_general": "The crystal is relaxed with density functional theory in a plane-wave PAW code, using r²SCAN+rVV10, with spin. That is r²SCAN, a meta-GGA functional, with the nonlocal rVV10 term for dispersion forces. DFT starts from a learned potential's guess (PET-MAD or PET-OMat) where that lies near the starting structure, and from the starting structure too where the guess goes far. A few collinear magnetic orders are tried wherever a moment survives, and the relaxation keeps the starting symmetry unless such an order lowers it. All this is at 0 K, for perfectly ordered crystals, without zero-point energy, spin–orbit coupling or a Hubbard U."}, "values": {"volume_Å3_per_atom": 31.43, "density_g_per_cm3": 5.63, "formation_energy_eV_per_atom": -1.595, "cohesive_energy_eV_per_atom": 4.01, "band_gap_eV": 2.55, "least_direct_gap_eV": 2.57, "magnetic_order": "antiferromagnetic", "net_spin_moment_μB_per_formula_unit": 0.0, "largest_atomic_spin_moment_μB": 6.99}, "structure": {"cell": {"a": 4.281, "b": 15.797, "c": 11.156}, "sites": [["Cs", "4c", 0, 0.2571, 0.25], ["Gd", "4a", 0, 0, 0], ["Cd", "4c", 0, 0.5423, 0.25], ["Se", "4c", 0, 0.9403, 0.25], ["Se", "8f", 0, 0.3782, 0.5463]], "relaxed_in": "r²SCAN+rVV10", "starting_structure": "a measured one from the Crystallography Open Database", "before_relaxation": {"space_group": "Cmcm", "cell": {"a": 4.278, "b": 15.832, "c": 11.155}, "sites": [["Cs", "4c", 0, 0.2577, 0.25], ["Gd", "4a", 0, 0, 0], ["Cd", "4c", 0, 0.5417, 0.25], ["Se", "4c", 0, 0.9404, 0.25], ["Se", "8f", 0, 0.3786, 0.5471]]}}, "measured": ["Measured at 153 K: a = 4.278 Å, b = 15.832 Å and c = 11.155 Å (Mitchell et al., Inorganic Chemistry, 2003; COD 4313792). The relaxed volume is 0.1% smaller. In the measured cell, the relaxed fractional coordinates put every atom within 0.02 Å of its measured place."], "notes_on_the_results": {"notes": ["Relaxed CsGdCdSe₃: space group Cmcm, 12 atoms in the primitive cell, 31.43 Å³ per atom, 5.63 g/cm³", "Neighbours: Cs has 8 Se (2 at 3.60, 4 at 3.78 and 2 at 3.82 Å). Gd has 6 Se (4 at 2.92 and 2 at 2.94 Å) [GdSe₆ octahedron, angles 86 to 94°]. Cd has 4 Se (2 at 2.60 and 2 at 2.68 Å) [CdSe₄ tetrahedron, angles 106 to 122°]. Se1 has 2 Cd at 2.68 Å, 2 Gd at 2.94 Å and 2 Cs at 3.60 Å. Se2 has 1 Cd at 2.60 Å, 2 Gd at 2.92 Å and 3 Cs (2 at 3.78 and 1 at 3.82 Å). The shortest Gd–Cd distance is 3.58 Å.", "Formation energy: −1.595 eV per atom, from bcc Cs (space group Im-3m), ferromagnetic hcp Gd (space group P6_3/mmc), hcp Cd (space group P6_3/mmc) and trigonal Se (space group P3_121).", "Magnetism: antiferromagnetic, with no net moment. Spins are opposed in all of the Gd–Gd pairs at 4.28 Å and in all at 5.58 Å. The spins form alternating (112) layers, 3.3 Å apart. The pairs that Se bridges at over 140° are Gd–Se–Gd at 5.58 Å (143°), all opposed. The moments within atomic spheres, whose radii are about 0.4 of each atom's shortest bond and so grow with it, are Gd ±6.99 μB.", "This is the lowest state found from nine collinear starts. On the structure relaxed from parallel spins, rougher runs with fewer k-points give the states these energies in meV per Gd, by the share of Gd–Gd pairs that are opposed: this order (all at 4.28 Å, all at 5.58 Å and half at 8.18 Å), −2.3; all at 4.28 Å, half at 5.58 Å and half at 8.18 Å, −1.8; all at 4.28 Å, none at 5.58 Å and half at 8.18 Å, −1.4; none at 4.28 Å, all at 5.58 Å and none at 8.18 Å, −1.0; parallel, 0. With the full k-points, and relaxed only where that promised a gain, this state lies 2.0 meV per Gd below parallel spins. This order promised next to none, so its structure is the one to which the parallel start relaxed. The list leaves out further states, from −1.0 up.", "Band gap (r²SCAN+rVV10): 2.55 eV, indirect. The least direct gap is 2.57 eV. That is in the zone of the magnetic cell, which is twice as large as the crystal's primitive cell and folds its bands."]}, "run_times": {"this_calculation": ["r²SCAN+rVV10 single point, 10 runs (spin-polarised): from 12 s (12 atoms, 20 k-points, light settings) to 31 s (24 atoms, 12 k-points, light settings) on 4 vCPUs (AMD EPYC), summing to 3.1 min.", "r²SCAN+rVV10 single point, 6 runs (spin-polarised): from 11 s (24 atoms, 12 k-points, light settings) to 78 s (24 atoms, 72 k-points) on 16 vCPUs, summing to 2.6 min.", "r²SCAN+rVV10 relaxation (12 atoms, 24 k-points, spin-polarised, 6 steps): 12 s on 16 vCPUs (AMD EPYC).", "r²SCAN+rVV10 single point with band energies, 2 runs (24 atoms, 72 k-points, spin-polarised): 82 s (bands at 50 k-points) and 1.7 min (bands at 29 k-points) on 16 vCPUs.", "Together these used 1.8 vCPU-hours."]}}